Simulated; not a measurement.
{"formula": "Mn3Pd2Au4", "space_group": "P-1", "property": "relaxed structure and formation energy", "method": {"name": "r²SCAN", "program": "our DFT code", "known_error": "On magnetic metals in our tests, it missed measured formation enthalpies by 0.08 eV per atom and volumes by 2% on average. Its competing phases and elements may have used any of our builds. Put on one zero, their energies agreed within 0.13 meV per atom in nine of ten, but about one magnetic run in fifty ended in another state."}, "notes": ["A learned potential took the relaxation's first steps, and DFT finished it. No distortion of lower symmetry was looked for, except any that an order of spins or orbitals brings, so the crystal may be unstable against one.", "The values with spin–orbit coupling rest on a further run, with no atom moved and the spins started along c. All the others leave it out. In our tests on six compounds, our DFT code and VASP differed by 0.01 eV per atom on average in the coupling's effect on the formation energy.", "The hull is built from a list of measured and predicted phases of these elements, in the same method. Most of those were relaxed by a learned potential and then loosely by DFT, which in a few left the potential's cell as it was.", "In our tests the cohesive energies of 22 transition metals missed by 0.4 eV per atom on average, and a compound carries its elements' errors in proportion.", "The states at the Fermi level are averaged over about 0.1 eV.", "A label such as Mn1 counts that element's sites, in the structure's order.", "The formation energy is relative to antiferromagnetic δ-Mn (lower in r²SCAN than its usual form), fcc Pd (ferromagnetic in r²SCAN, unlike the real metal; the moments lower that metal by about 10 meV per Pd atom) and fcc Au.", "Our list of phases has no other structure of this formula, so none was compared.", "r²SCAN can give a metal moments that are too large, or that the real one lacks, and can choose the wrong order.", "r²SCAN's large moments on Mn made several metals' volumes over 5% too large in our tests."], "caution": "Some of these results are doubtful; see the notes after them.", "structure": {"cell": {"a": 4.871, "b": 7.586, "c": 8.434, "alpha": 71.84, "beta": 83.83, "gamma": 80.12}, "sites": [["Mn", "2i", 0.0466, 0.1938, 0.4497], ["Mn", "2i", 0.2893, 0.1266, 0.8937], ["Mn", "2i", 0.3843, 0.5252, 0.7862], ["Pd", "2i", 0.1453, 0.9748, 0.2235], ["Pd", "2i", 0.2675, 0.7533, 0.003], ["Au", "2i", 0.0595, 0.5857, 0.3256], ["Au", "2i", 0.1807, 0.356, 0.1097], ["Au", "2i", 0.3984, 0.9096, 0.667], ["Au", "2i", 0.4914, 0.3037, 0.5615]], "relaxed_in": "r²SCAN", "before_relaxation": {"source": "a calculated one from the Alexandria database", "space_group": "C2/c", "cell": {"a": 13, "b": 9.507, "c": 4.868, "beta": 98.87}, "sites": [["Mn", "4e", 0, 0.1165, 0.25], ["Mn", "8f", 0.1678, 0.3717, 0.08], ["Pd", "8f", 0.1097, 0.1255, 0.8152], ["Au", "8f", 0.0559, 0.3708, 0.5237], ["Au", "8f", 0.2218, 0.122, 0.361]]}}, "values": {"formation_energy_eV_per_atom": -0.333, "energy_above_hull_meV_per_atom": 45, "cohesive_energy_eV_per_atom": 3.84, "band_gap_eV": 0.0, "states_at_fermi_level_per_eV_per_atom": 0.31, "unenhanced_sommerfeld_coefficient_mJ_per_K2_per_mol_of_atoms": 0.73, "density_g_per_cm3": 13.29, "volume_Å3_per_atom": 16.18, "magnetic_order": "antiferromagnetic", "kind_of_order_is_decided_in_this_method": true, "net_moment_μB_per_formula_unit": 0.0, "formation_energy_with_spin_orbit_eV_per_atom": -0.344, "band_gap_with_spin_orbit_eV": 0.0, "states_at_fermi_level_with_spin_orbit_per_eV_per_atom": 0.32, "dimensions_of_bonding": 3, "is_polar": false, "nearest_neighbours_Å": {"Mn–Pd": 2.71, "Mn–Au": 2.76, "Pd–Au": 2.76}, "neighbours": {"Mn1 and Mn3": "2 Pd at 2.75 to 2.85 Å, 8 Au at 2.76 to 2.88 Å and 2 Mn at 2.90 to 3.10 Å [cuboctahedron]", "Mn2": "6 Pd at 2.71 to 2.88 Å, 4 Au (1 at 2.82, 2 at 2.84 and 1 at 2.85 Å) and 2 Mn at 2.90 and 2.98 Å [cuboctahedron]", "Pd1 and Pd2": "5 Mn at 2.71 to 2.88 Å, 5 Au at 2.76 to 2.96 Å and 2 Pd at 2.83 to 2.98 Å [cuboctahedron]", "Au1": "2 Pd at 2.78 and 2.90 Å, 5 Mn at 2.80 to 2.85 Å and 5 Au at 2.82 to 3.11 Å [cuboctahedron]", "Au2": "5 Mn at 2.76 to 2.88 Å, 4 Pd at 2.78 to 2.96 Å and 3 Au (1 at 2.85, 1 at 2.86 and 1 at 2.98 Å) [cuboctahedron]", "Au3": "3 Pd (1 at 2.76, 1 at 2.80 and 1 at 2.86 Å), 5 Mn at 2.78 to 2.84 Å and 4 Au at 2.84 to 2.98 Å [cuboctahedron]", "Au4": "5 Mn at 2.80 to 2.86 Å, 1 Pd at 2.81 Å and 6 Au at 2.82 to 3.11 Å [cuboctahedron]"}, "lowest_mixture_of_other_formulas": [{"formula": "MnAu2", "space_group": "I4/mmm", "share_of_atoms": 0.477, "formation_energy_eV_per_atom": -0.299, "structure_is_from": "the Materials Project"}, {"formula": "Mn2Pd3Au3", "space_group": "Cmmm", "share_of_atoms": 0.314, "formation_energy_eV_per_atom": -0.396, "structure_is_from": "our own calculations"}, {"formula": "Mn11Pd12Au", "space_group": "Pmmm", "share_of_atoms": 0.209, "formation_energy_eV_per_atom": -0.532, "structure_is_from": "our own calculations"}], "energy_above_that_mixture_meV_per_atom": 45}, "notes_on_the_results": {"notes": ["The crystal's relaxation began in space group C2/c with 18 atoms in the primitive cell, and didn't keep that symmetry.", "Against the structure on which the magnetic orders were first compared, the lowest one's relaxation strains the crystal by up to 7.1% and shifts atoms by up to 0.29 Å."]}, "run_times": {"relaxation_and_ground_state": ["The learned potential PET-OMat, first guess at the structure, which DFT may not use (18 atoms): 9 s on 4 vCPUs (AMD EPYC).", "Our DFT code, r²SCAN single point (18 atoms, 36 k-points, spin-polarised): 59 s on 4 vCPUs (Intel Xeon).", "Our DFT code, r²SCAN single point, 26 runs (spin-polarised): from 21 s (18 atoms, 120 k-points, light settings) to 3.4 min (72 atoms, 32 k-points, light settings) on 16 vCPUs, summing to 38 min.", "Our DFT code, r²SCAN relaxation, 13 runs (spin-polarised): from 56 s (18 atoms, 288 k-points, 4 steps) to 8.3 min (36 atoms, 144 k-points, 4 steps) on 16 vCPUs (Intel Xeon), summing to 42 min.", "Our DFT code, r²SCAN single point with band energies (18 atoms, 324 k-points, bands at 427 k-points, spin-polarised): 4.7 min on 16 vCPUs (Intel Xeon).", "Our DFT code, r²SCAN single point with density of states (18 atoms, 72 k-points, 576-point k-mesh for the density of states, spin-polarised): 2.4 min on 16 vCPUs (Intel Xeon).", "Our DFT code, r²SCAN+SOC single point with density of states (18 atoms, 72 k-points, 576-point k-mesh for the density of states): 10 min on 16 vCPUs (Intel Xeon).", "Together these used 26 vCPU-hours."]}}